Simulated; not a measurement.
{"material": "amorphous Nb₅₈Si₄₂ oxide", "family": "optical oxide films and glasses", "design": {"base": "Nb", "second": "Si", "second_percent": 42, "third": null, "third_percent": 0, "fourth": null, "fourth_percent": 0}, "nominal_atomic_percent": {"Nb": 17.63, "O": 69.6, "Si": 12.77}, "method": "The learned potential PET-MAD-S 1.6 cooled 6 melts of about 102 atoms (starting temperature 3700 to 4400 K) at 82 to 97 K/ps, with its pressure corrected to DFT's, to 45% of their starting temperature, and then to 300 K in a few ps. r²SCAN+rVV10 then relaxed each glass's atoms and volume at 0 K. Springs kept the hot anions from pairing. So fast a quench leaves more disorder than a real glass has, and the composition may really crystallise or unmix. VASP then calculated the cells in r²SCAN+rVV10 at one k-point, without spin. A cell counts as relaxed if no force is over 0.15 eV/Å. A learned potential proposes how the ions follow a strain or a field, and directions in which it slides are pinned. That can leave one cell's modulus a fifth too high. The moduli are Voigt's averages, an upper bound. Neighbours are counted within 1.32 times the cation's usual distance to its three nearest anions, and their means are over the cations. The mean bond length averages each kind of bond's median. The formation energy is from the elements' crystals and molecules, whose runs had their own cutoff and k-meshes, with no correction. The electrons' responses are plain r²SCAN's. The spectrum is of independent electrons on a finer mesh, with the empty bands raised by HSE06's shift. Tauc's line is fitted where α is 30,000 to 200,000 per cm, and no gap is given where it ends well below the cells' lowest transitions. The index is at 633 nm, from ε∞ in a finite field, with that spectrum's dispersion.", "check_against_measurements": {"summary": "Against measurements on dense films and bulk glasses of oxides and oxynitrides, this method's mean error, and its root-mean-square error in a change, were: density 1% low and 5% (45 cases); Young's modulus 18% low and 21% (29 cases); index 1% high and 3% (34 cases); dielectric constant κ 3% low and 37% (76 cases); Tauc gap 13% low and 23% (31 cases, and 1 with no value). Over amorphous materials of all sorts, they were 1% high and 2% for 50 bond lengths, and 1% high and 13% for 53 coordination numbers. No formation energy or thermal conductivity was compared.", "properties": {"density": {"bar": "met", "least_change_taken_as_resolved": "12%"}, "Young's modulus": {"bar": "missed, with an error in a change of 21% (23% among films), against a bar of 11% and 64% for predicting no change", "least_change_taken_as_resolved": "26%"}, "refractive index": {"bar": "missed, with an error in a change of 4.1% among films, against a bar of 3.5% and 19% for predicting no change", "least_change_taken_as_resolved": "7%"}, "dielectric constant κ": {"bar": "missed, with an error in a change of 37% (45% among films), against a bar of 15% and 90% for predicting no change", "least_change_taken_as_resolved": "57%"}, "Tauc gap": {"bar": "missed, with an error in a change of 23%, against a bar of 9% and 39% for predicting no change", "least_change_taken_as_resolved": "26%"}, "mean bond length": {"bar": "missed, with an error in a change of 2.7% among films, against a bar of 2% and 22% for predicting no change", "least_change_taken_as_resolved": "4%"}, "mean coordination number": {"bar": "missed, with an error in a change of 13% (15% among films), against a bar of 10% and 69% for predicting no change", "least_change_taken_as_resolved": "17%"}}}, "density_g_per_cm3": {"mean": 3.37, "standard_error": 0.091, "cells": 6}, "youngs_modulus_gpa": {"mean": 59.618, "standard_error": 3.605, "cells": 6}, "refractive_index": {"mean": 1.839, "standard_error": 0.026, "cells": 4}, "static_dielectric_constant": {"mean": 11.892, "standard_error": 1.265, "cells": 4}, "tauc_gap_ev": {"mean": 4.472, "standard_error": 0.031, "cells": 4}, "mean_coordination": {"mean": 4.806, "standard_error": 0.025, "cells": 6}, "mean_bond_length_angstrom": {"mean": 1.827, "standard_error": 0.002, "cells": 6}, "formation_energy_ev_per_atom": {"mean": -2.868, "standard_error": 0.006, "cells": 6}, "reuss_lower_bound_on_youngs_modulus_gpa": 49.984, "neighbours": {"Nb": {"O": {"number": 5.389, "median_distance_angstrom": 1.937}}, "O": {"Nb": {"number": 1.366, "median_distance_angstrom": 1.937}, "Si": {"number": 0.732, "median_distance_angstrom": 1.621}}, "Si": {"O": {"number": 4.0, "median_distance_angstrom": 1.621}}}, "spectrum": {"note": "Near and below the gap it includes the defect states that so fast a quench leaves.", "photon_energy_ev": [3.5, 4.0, 4.5, 5.0, 5.5, 6.0, 6.5, 7.0, 7.5], "epsilon_2": [0.0, 0.0, 0.068, 0.694, 2.317, 3.534, 3.788, 3.416, 3.034]}, "notes_on_the_results": {"remarks": ["HSE06's highest filled and lowest empty levels at Γ, which may be a defect's, lie 4.43, 4.22, 4.59, 4.50 eV apart in the cells. It puts the six levels on each side of the gap 1.09 eV further apart, on average, than r²SCAN does.", "Tauc's line is fitted to the cells' mean r²SCAN spectrum of independent electrons, raised by that much, where α is 30,000 to 200,000 cm⁻¹. α first reaches 10,000 cm⁻¹ at 4.60 eV and 100,000 cm⁻¹ at 5.10 eV.", "The cells' own indices are 1.904, 1.857, 1.804, 1.791, and those cells' mean density is 3.318 g/cm³."]}, "run_times": ["melt and quench on the learned potential PET-MAD-S 1.6 (with VASP's single points, to correct its pressure), 6 runs (102 atoms): 7,527 to 8,203 s each on 4 vCPUs (AMD EPYC).", "r²SCAN+rVV10 relaxation in VASP, 6 runs (102 atoms): 371 to 1,900 s each on 16 vCPUs (AMD EPYC, Intel Xeon).", "r²SCAN response to a field in VASP, 4 runs (102 atoms): 1,791 to 3,682 s each on 16 vCPUs (AMD EPYC, Intel Xeon).", "r²SCAN response to a field in VASP (again, by damped steps, as the Born charges had missed their sum rule), 3 runs (102 atoms): 2,573 to 12,177 s each on 16 vCPUs (AMD EPYC, Intel Xeon).", "r²SCAN+rVV10 force constants in VASP, 4 runs (102 atoms): 518 to 797 s each on 16 vCPUs (AMD EPYC, Intel Xeon).", "r²SCAN+rVV10 elastic constants in VASP, 6 runs (102 atoms): 782 to 1,395 s each on 16 vCPUs (AMD EPYC, Intel Xeon).", "HSE06 levels in VASP, 4 runs (102 atoms): 200 to 416 s each on 16 vCPUs (AMD EPYC).", "r²SCAN optical spectrum in VASP, 4 runs (102 atoms): 744 to 1,481 s each on 16 vCPUs (AMD EPYC)."]}